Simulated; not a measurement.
{"formula": "Ca5MgSe6", "space_group": "C2/m", "property": "Seebeck coefficient against doping and temperature", "of": {"carriers": "holes"}, "method": {"name": "Boltzmann equation at a constant relaxation time, on r²SCAN's bands with spin–orbit coupling and without rVV10", "program": "The DFT code and BoltzTraP2 26.3.1", "known_error": "In our only tests with gaps over 1 eV in r²SCAN, on three oxides and TiCoSb, whose gaps reach 2.2 eV, it fell short of all 14 measured coefficients, typically by a third."}, "notes": ["BoltzTraP2 interpolated the bands from 430 k-points that symmetry leaves distinct, and misses further points near the edges by about 1 meV.", "Each mass is that of one parabolic band with as many holes and the same conductivity or Seebeck coefficient.", "The values without an axis are for grains of all orientations side by side. In so low a symmetry the axes are the conductivity's principal ones, which are found anew at each doping and temperature.", "While one sign of carrier conducts, the coefficient depends on how the relaxation time changes with energy, and not on its length. The second set of values has scattering in proportion to the density of states, which in doped crystals missed measurements by more, nearly always falling short, and sometimes had the wrong sign.", "The highest power factor is sought among the dopings of 10¹⁷ to 10²¹ per cm³ that give the coefficient the carriers' own sign, and leave the Fermi level within 0.5 eV of the gap.", "Doping only moves the Fermi level in the static crystal's bands, which is crude at 10²¹ per cm³. Phonon drag and polarons are left out, and whether the crystal can be so doped or so heated isn't calculated.", "The remaining notes are on the crystal's structure and ground state.", "The gap in r²SCAN+rVV10 is typically 20 to 30% too narrow, by our tests."], "values": {"net_doping_per_cm3": [1e+18, 1e+19, 1e+20, 1e+21], "seebeck_coefficient_microvolt_per_K": {"300 K": [492, 297, 123, 34], "600 K": [585, 388, 200, 71], "900 K": [644, 446, 254, 104]}, "seebeck_coefficient_with_scattering_by_density_of_states_microvolt_per_K": {"300 K": [434, 243, 83, 7], "600 K": [526, 330, 145, 21], "900 K": [579, 381, 190, 39]}, "seebeck_coefficient_by_axis_microvolt_per_K": {"best conducting": {"300 K": [490, 295, 123, 34], "600 K": [584, 387, 199, 71], "900 K": [644, 446, 254, 104]}, "second": {"300 K": [492, 297, 123, 34], "600 K": [585, 388, 200, 71], "900 K": [644, 446, 254, 104]}, "third": {"300 K": [494, 298, 123, 35], "600 K": [586, 388, 200, 71], "900 K": [644, 446, 254, 103]}}, "conductivity_over_relaxation_time_1e18_per_ohm_m_s": {"300 K": [0.039, 0.39, 3.8, 27], "600 K": [0.036, 0.36, 3.5, 27], "900 K": [0.033, 0.33, 3.2, 25]}, "conductivity_over_relaxation_time_by_axis_1e18_per_ohm_m_s": {"best conducting": {"300 K": [0.04, 0.4, 3.8, 27], "600 K": [0.037, 0.36, 3.5, 27], "900 K": [0.033, 0.33, 3.2, 26]}, "second": {"300 K": [0.039, 0.39, 3.8, 27], "600 K": [0.036, 0.36, 3.5, 27], "900 K": [0.033, 0.32, 3.2, 25]}, "third": {"300 K": [0.039, 0.38, 3.7, 27], "600 K": [0.036, 0.35, 3.4, 26], "900 K": [0.032, 0.32, 3.1, 25]}}, "fermi_level_below_the_valence_band_top_eV": {"300 K": [-0.08, -0.02, 0.07, 0.3], "600 K": [-0.22, -0.1, 0.04, 0.29], "900 K": [-0.39, -0.21, -0.01, 0.27]}, "conductivity_mass_in_electron_masses": {"300 K": [0.71, 0.72, 0.75, 1.0], "600 K": [0.78, 0.78, 0.81, 1.1], "900 K": [0.86, 0.87, 0.89, 1.1]}, "seebeck_mass_in_electron_masses": {"300 K": [0.99, 0.99, 1.0, 1.1], "600 K": [1.0, 1.0, 1.0, 1.2], "900 K": [1.1, 1.1, 1.1, 1.3]}, "highest_power_factor_over_relaxation_time_1e10_W_per_m_K2_s": {"300 K": 5.7, "600 K": 15, "900 K": 28}, "doping_at_that_power_factor_per_cm3": {"300 K": 8e+19, "600 K": 2e+20, "900 K": 6e+20}, "seebeck_coefficient_at_that_power_factor_microvolt_per_K": {"300 K": 140, "600 K": 138, "900 K": 127}, "gap_of_these_bands_eV": 2.47}, "structure": {"cell": {"a": 7.151, "b": 12.388, "c": 7.148, "beta": 109.49}, "sites": [["Ca", "2a", 0, 0, 0], ["Ca", "4g", 0, 0.3319, 0], ["Ca", "4h", 0, 0.1663, 0.5], ["Mg", "2d", 0, 0.5, 0.5], ["Se", "4i", 0.2591, 0, 0.7428], ["Se", "8j", 0.2426, 0.3386, 0.7437]], "relaxed_in": "r²SCAN+rVV10", "starting_structure": "a calculated one from the Alexandria database"}, "ground_state": {"method": "r²SCAN+rVV10", "program": "dft", "energy_above_hull_meV_per_atom": 19, "magnetic_order": "none"}, "notes_on_the_results": {"notes": ["The bands have a gap of 2.47 eV, against a gap of 2.60 eV without spin–orbit coupling.", "Within 0.3 eV of their top, the valence bands have maxima at Γ (one valley, shared by 2 bands)."]}, "run_times": {"this_property": ["r²SCAN single point, 2 runs (12 atoms): 14 s (36 k-points) and 27 s (135 k-points) on 4 vCPUs (AMD EPYC).", "r²SCAN single point with band energies (12 atoms, 36 k-points, bands at 79 k-points): 9 s on 16 vCPUs (AMD EPYC).", "r²SCAN single point with band energies, 2 runs (12 atoms, 36 k-points): 18 s (bands at 8 k-points) and 19 s (bands at 33 k-points) on 4 vCPUs.", "r²SCAN+SOC single point with band energies, 3 runs (12 atoms, 36 k-points): from 25 s (bands at 46 k-points) to 1.7 min (bands at 228 k-points) on 16 vCPUs (AMD EPYC), summing to 3.1 min.", "BoltzTraP2, band interpolation and Boltzmann transport (12 atoms, 10 bands, 430 irreducible k-points): 6 s on 4 vCPUs (AMD EPYC).", "BoltzTraP2, band interpolation and search for valleys (12 atoms, 10 bands, 430 irreducible k-points): 4 s on 4 vCPUs (AMD EPYC).", "Together these used 58 vCPU-minutes."]}}